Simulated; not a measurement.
{"formula": "PbYCuTe3", "space_group": "Cmcm", "property": "effective masses", "method": {"name": "r²SCAN+rVV10 without spin–orbit coupling or phonons, as the bare bands' conductivity masses, averaged over each edge's carriers at 300 K", "program": "The DFT code and BoltzTraP2 26.3.1", "known_error": "Without spin–orbit coupling, masses in compounds of Tl, Pb, Bi, Po or At can be far off, and in our tests on two lead chalcogenides were about four times the measured ones or more."}, "notes": ["A carrier's mass is the harmonic mean over directions.", "The distance to the next band is the least at one k-point, among the states within 0.1 eV of the edge.", "Spin–orbit coupling on its heavy atoms can change the masses markedly.", "Coordinates of k are in the reciprocal axes of the conventional cell.", "The remaining notes are on the crystal's structure and ground state.", "r²SCAN+rVV10 puts Cu's and Ag's filled d levels too high, so such a compound's gap is typically 0.6 to 1.1 eV too narrow, and can close.", "With spin–orbit coupling a gap in r²SCAN+rVV10 is usually too narrow, so it needn't be nearer the real one than the gap without."], "caution": "Some of these results are doubtful; see the notes after them.", "structure": {"cell": {"a": 4.27, "b": 14.411, "c": 11.209}, "sites": [["Pb", "4c", 0, 0.2386, 0.25], ["Y", "4a", 0, 0, 0], ["Cu", "4c", 0, 0.5299, 0.25], ["Te", "4c", 0, 0.9178, 0.25], ["Te", "8f", 0, 0.3565, 0.5663]], "relaxed_in": "r²SCAN+rVV10", "starting_structure": "a calculated one from the Open Quantum Materials Database"}, "values": {"electron_mass_mₑ": 0.42, "electron_masses_by_direction_mₑ": {"along b": 0.35, "along a": 0.4, "along c": 0.55}, "electron_density_of_states_mass_mₑ": 1.2, "effective_density_of_conduction_states_at_300_K_per_cm3": 3.2e+19, "conduction_bottom_at": "zone-boundary point k = (0.5, 0.5, 0)", "distance_to_the_next_conduction_band_eV": 0.25, "hole_mass_mₑ": 0.56, "hole_masses_by_direction_mₑ": {"along a": 0.34, "along c": 0.76, "along b": 0.92}, "hole_density_of_states_mass_mₑ": 0.8, "effective_density_of_valence_states_at_300_K_per_cm3": 1.8e+19, "valence_top_at": "zone-boundary point k = (0, 1, 0)", "distance_to_the_next_valence_band_eV": 0.07}, "ground_state": {"method": "r²SCAN+rVV10", "program": "dft", "energy_above_hull_meV_per_atom": 22, "magnetic_order": "none"}, "notes_on_the_results": {"notes": ["HSE06 puts the valence top at Γ, so the holes' masses may differ from these."]}, "run_times": {"this_property": ["r²SCAN+rVV10 single point with band energies, 6 runs (12 atoms, 80 k-points): from 11 s (bands at 42 k-points) to 65 s (bands at 259 k-points) on 16 vCPUs (Intel Xeon), summing to 3.2 min.", "BoltzTraP2, band interpolation and Boltzmann transport (12 atoms, 6 bands, 730 irreducible k-points): 12 s on 4 vCPUs (Intel Xeon).", "Together these used 51 vCPU-minutes."]}}